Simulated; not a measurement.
{"formula": "Ca2Co3O8", "space_group": "P6_3mc", "property": "magnetic ground state among collinear orders", "method": {"name": "r²SCAN+U (U = 2.3 eV on Co)", "program": "dft", "known_error": "On oxides and halides with a U in our tests, it told rightly whether a magnet has a net moment or is an antiferromagnet in 158 of 184, missed measured ordered moments by 0.3 μB on average, and gave an order to 10 of 11 that really have none. Its competing phases and elements may have used any of our builds. Put on one zero, their energies agreed within 0.13 meV per atom in nine of ten, but about one magnetic run in fifty ended in another state."}, "notes": ["The moments are spins alone, and a site's is that within a sphere whose radius is about 0.4 of its atom's shortest bond.", "A label such as O1 counts that element's sites, in the structure's order.", "In our tests on oxides, the gap in r²SCAN with a U missed measured ones by 0.5 eV on average, and was about as often too wide as too narrow."], "caution": "Some of these results are doubtful; see the notes after them.", "structure": {"cell": {"a": 5.766, "c": 10.441}, "sites": [["Ca", "2b", "1/3", "2/3", 0], ["Ca", "2b", "1/3", "2/3", 0.4146], ["Co", "6c", 0.1644, 0.8356, 0.6922], ["O", "2a", 0, 0, 0.0962], ["O", "2b", "1/3", "2/3", 0.7872], ["O", "6c", 0.1516, 0.8484, 0.2808], ["O", "6c", 0.4786, 0.5214, 0.5956]], "relaxed_in": "r²SCAN+U (U = 2.3 eV on Co)", "starting_structure": "a calculated one from the Alexandria database"}, "values": {"magnetic_order": "ferromagnetic", "kind_of_order_is_decided_in_this_method": false, "net_moment_μB_per_formula_unit": 3.0, "magnetisation_T": 0.23, "site_moments_μB": {"Co": 0.86, "O1": -0.22, "O2": -0.11, "O3": 0.13, "O4": 0.03}, "list_of_orders": [{"order": "parallel spins", "energy_meV_per_magnetic_atom": 0}, {"order": "spins opposed in none of the Co–Co pairs at 2.84 Å, none at 2.92 Å and half at 5.47 Å", "energy_meV_per_magnetic_atom": 0.2}, {"order": "spins opposed in none of the Co–Co pairs at 2.84 Å, none at 2.92 Å and all at 5.47 Å", "energy_meV_per_magnetic_atom": 0.3}, {"order": "spins opposed in none of the Co–Co pairs at 2.84 Å, 2/3 at 2.92 Å and none at 5.47 Å", "energy_meV_per_magnetic_atom": 2.0}]}, "ground_state": {"method": "r²SCAN+U", "program": "dft", "energy_above_hull_meV_per_atom": 134}, "notes_on_the_results": {"notes": ["By their coarse meshes of k-points, the list's energies can be several meV off.", "Another structure of this formula, one from the Materials Project in space group P-1, lies 94 meV per atom below the crystal.", "The magnetic order is undecided, since the lowest states are too close to rank with confidence. One of them has opposed spins and no net moment, and the values are for another.", "This is the lowest state found from 20 collinear starts. The list's distances and energies, per Co, are from rougher runs with fewer k-points, on the structure relaxed from parallel spins. In the rougher runs, an opposed order at +2.2 meV per Co has a gap in r²SCAN+U that is 0.25 eV wider than parallel spins'. The list leaves out further states, from +2.2 up.", "The electrons with a U may settle in several states, and this is the lowest that a search found in this cell. A run that starts from free atoms' orbitals, with high parallel spins, ends instead in a metal with moments of 2.3 μB. That lies 210 meV per atom above the lowest state that a search of the orbitals finds, with both on a starting guess that a learned potential had relaxed and DFT hadn't."]}}